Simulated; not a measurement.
{"material": "amorphous Si₇₀Ca₂₄Al₆ oxynitride with 68% N", "nominal_atomic_percent": {"Al": 2.62, "Ca": 10.48, "N": 38.32, "O": 18.03, "Si": 30.55}, "how_its_cells_were_made": "The learned potential PET-MAD-S 1.6 cooled 6 melts of about 101 atoms (starting temperature 3500 to 4100 K) at 77 to 91 K/ps, with its pressure corrected to DFT's, to 45% of their starting temperature, and then to 300 K in a few ps. VASP, in r²SCAN+rVV10 without spin, then relaxed each glass's atoms and volume at 0 K. Springs kept the hot anions from pairing. So fast a quench leaves more disorder than a real glass has, and the composition may really crystallise or unmix.", "cell": "Number 4 of 6. One cell's values scatter about the glass's.", "atoms_in_the_cell": {"Al": 2, "Ca": 10, "N": 38, "O": 18, "Si": 31}, "structure": {"method": "A learned potential's quench, last relaxed in r²SCAN+rVV10 by our DFT code.", "cubic_cell_side_angstrom": 10.677, "positions_angstrom": {"Al": [[7.23, 2.53, 2.11], [2.47, 7.47, 9.89]], "Ca": [[6.63, 8.51, 3.88], [2.59, 9.64, 7.57], [0.23, 4.36, 7.72], [1.93, 3.98, 4.61], [8.72, 7.96, 0.86], [9.95, 9.55, 5.58], [2.56, 2.16, 7.78], [8.05, 3.42, 9.76], [3.7, 2.26, 2.48], [3.05, 8.43, 3.61]], "N": [[8.51, 1.2, 2.27], [4.87, 7.66, 0.28], [10.48, 7.14, 5.31], [6.46, 2.84, 6.03], [1.48, 3.41, 9.57], [4.47, 3.32, 7.94], [9.31, 6.38, 7.79], [4.55, 0.67, 7.03], [0.32, 4.93, 1.04], [1.03, 6.28, 9.27], [8.64, 4.94, 5.42], [1.3, 6.62, 3.13], [5.0, 5.57, 9.61], [9.89, 8.7, 3.15], [4.13, 9.92, 1.84], [6.51, 10.63, 4.99], [6.77, 7.44, 8.61], [0.63, 2.2, 6.11], [2.03, 9.22, 10.39], [10.13, 2.38, 0.46], [3.8, 7.79, 8.46], [4.22, 4.35, 4.32], [8.99, 3.11, 7.5], [0.12, 0.52, 3.78], [8.73, 1.83, 4.97], [8.39, 3.99, 2.2], [6.16, 2.36, 3.56], [2.3, 1.24, 0.76], [10.02, 8.64, 9.53], [6.56, 5.11, 3.97], [6.69, 1.63, 8.57], [2.67, 5.94, 0.51], [5.4, 8.5, 6.31], [6.97, 4.8, 7.91], [8.22, 0.54, 10.08], [2.81, 7.73, 5.82], [7.09, 9.91, 7.55], [10.31, 10.28, 0.96]], "O": [[5.64, 10.3, 10.37], [0.8, 8.0, 7.41], [6.8, 8.89, 1.67], [9.04, 6.34, 3.16], [4.76, 5.87, 6.9], [10.55, 3.05, 3.14], [7.95, 7.71, 5.98], [9.32, 0.54, 7.31], [6.4, 2.21, 0.56], [2.41, 4.14, 2.44], [8.29, 5.73, 10.21], [0.68, 0.66, 9.38], [1.51, 5.4, 6.37], [1.71, 9.66, 2.34], [4.82, 7.14, 3.43], [2.61, 1.72, 4.36], [1.47, 10.31, 5.81], [5.02, 5.13, 1.74]], "Si": [[1.09, 1.95, 10.47], [7.01, 1.51, 4.79], [9.1, 6.47, 6.07], [6.9, 8.3, 7.17], [8.0, 0.42, 8.32], [7.84, 6.09, 8.73], [9.62, 1.7, 3.51], [7.8, 3.94, 6.65], [5.7, 10.25, 6.42], [1.69, 5.48, 1.99], [6.52, 0.96, 10.19], [0.14, 9.95, 2.57], [1.32, 1.02, 4.99], [5.45, 2.08, 7.43], [5.01, 5.56, 3.37], [0.42, 9.8, 10.15], [9.24, 0.89, 0.76], [9.67, 1.96, 6.47], [5.2, 7.29, 9.32], [2.66, 10.26, 1.06], [10.04, 3.67, 1.67], [8.2, 5.01, 3.61], [1.35, 6.98, 6.15], [5.72, 3.68, 4.57], [1.35, 4.95, 10.31], [5.36, 9.21, 0.98], [4.42, 5.95, 0.5], [10.55, 7.34, 8.63], [10.45, 7.17, 3.57], [4.12, 7.37, 6.77], [5.19, 4.81, 8.09]]}}, "density": {"method": "The volume that VASP's r²SCAN+rVV10 gave after the learned potential's quench.", "known_error": "It was 4% from the measured density (root mean square) in 45 oxide glasses and dense films.", "g_per_cm3": 2.93}, "thermal_conductivity": {"method": "Calculated by the harmonic theory of Allen and Feldman, in r²SCAN+rVV10 without spin, by our plane-wave PAW DFT code. That relaxed the cell's atoms again at its volume, to 0.003 eV/Å, and found its force constants by perturbation theory, at 500 eV and Γ. They were interpolated to 4×4×4 wavevectors, with the long-ranged forces of the Born charges. A mode's diffusivity sums its couplings to the others by the heat flux, and we gave that sum's delta function a Gaussian's standard deviation of 1.6 meV, which is four spacings of the lower half of the modes. The modes have Bose–Einstein statistics, and the structure is frozen at every temperature. Anharmonicity, the long free paths of sound waves, any electrons' heat and a film's interfaces are left out.", "known_error": "It usually reads low, and it failed its check on films. For about 55 bulk oxide glasses at room temperature, it gave a median 0.8 of the measured value, and 0.65 to 1.1 for eight in ten. About a quarter of those were measured as diffusivities, which we multiplied by our own heat capacities. For 19 oxide and nitride films the median was 0.8 too, but that range was 0.5 to 1.6, and it predicted the changes between one laboratory's films no better than assuming none. In–Zn and In–Ga–Zn oxides read 0.45 to 0.75, and no oxide of Hf or Zr could be checked. Other temperatures are nearly unchecked, and the cold values can be much lower still, as Si₃N₄'s was at 100 K.", "at_300_k_w_per_m_k": 1.0, "along_x_y_and_z_at_300_k_w_per_m_k": [0.901, 1.13, 0.972], "by_temperature_w_per_m_k": {"100 K": 0.427, "150 K": 0.641, "200 K": 0.798, "250 K": 0.914, "300 K": 1.0, "400 K": 1.12, "500 K": 1.19, "600 K": 1.24}}, "dielectric_response": {"method": "Perturbation theory in r²SCAN+rVV10 by our DFT code, on a shifted 2×2×2 mesh, with the ions' part from the harmonic modes at Γ. One soft mode can dominate that part in a cell.", "known_error": "These weren't themselves checked against measurements. In 356 oxide cells both constants were a median 2% above those of a method in VASP, whose static constant erred by about 25% against measured oxides. That one was 1.6 to 1.8 times too high for five of nine films with much La or Zr, and only 0.4 to 0.6 of the four highest measured constants, those of Nb₂O₅, SrTa₂O₆, LaLuO₃ and a bismuth borate.", "electronic_dielectric_constant": 3.56, "static_dielectric_constant": 9.17, "mean_born_charges_e": {"Al": 2.66, "Ca": 2.45, "N": -2.35, "O": -2.0, "Si": 3.09}}, "run_times": ["r²SCAN+rVV10 relaxation, perturbation theory with a field and Allen–Feldman sums in our DFT code (99 atoms): 470 s on 16 vCPUs (AMD EPYC)."]}